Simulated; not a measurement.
{"formula": "AgCuBr3", "space_group": "C2/c", "property": "relaxed structure and formation energy", "method": {"name": "r²SCAN+U+rVV10 (U = 3 eV on Cu)", "program": "dft", "known_error": "On oxides, oxysalts and halides of mono- and divalent Cu in our tests, each left out of the fit of its elements' energies, it missed measured formation enthalpies by 0.02 eV per atom on average. Its competing phases and elements may have used any of our builds. Put on one zero, their energies agreed within 0.13 meV per atom in nine of ten, but about one magnetic run in fifty ended in another state."}, "notes": ["A learned potential took the relaxation's first steps, and DFT finished it. No distortion of lower symmetry was looked for, except any that an order of spins or orbitals brings, so the crystal may be unstable against one.", "The hull is built from a list of measured and predicted phases of these elements, in the same method. Most of those were relaxed by a learned potential and then loosely by DFT, which in a few left the potential's cell as it was.", "The energies of the metals with a U, and of O₂, F₂ and Cl₂, each have a shift that is fitted to measured formation enthalpies.", "The states at the Fermi level are averaged over about 0.1 eV.", "A label such as Ag1 counts that element's sites, in the structure's order.", "The formation energy is relative to fcc Ag, Cu's fitted energy and solid Br₂.", "Our list of phases has no other structure of this formula, so none was compared."], "caution": "Some of these results are doubtful; see the notes after them.", "values": {"formation_energy_eV_per_atom": -0.395, "energy_above_hull_meV_per_atom": 50, "band_gap_eV": 0.0, "states_at_fermi_level_per_eV_per_atom": 0.97, "unenhanced_sommerfeld_coefficient_mJ_per_K2_per_mol_of_atoms": 2.29, "density_g_per_cm3": 5.41, "volume_Å3_per_atom": 25.23, "magnetic_order": "none", "dimensions_of_bonding": 3, "is_polar": false, "nearest_neighbours_Å": {"Cu–Br": 2.36, "Ag–Br": 2.6}, "neighbours": {"Ag1": "6 Br (2 at 2.69, 2 at 2.82 and 2 at 2.86 Å) [AgBr₆ octahedron, angles 86 to 93°]", "Ag2": "6 Br (2 at 2.60, 2 at 2.77 and 2 at 2.88 Å) [AgBr₆ octahedron, uneven bonds, angles 86 to 97°]", "Cu": "4 Br at 2.36 to 2.46 Å [CuBr₄ tetrahedron, angles 103 to 118°]", "Br1": "1 Cu at 2.46 Å and 3 Ag (1 at 2.69, 1 at 2.86 and 1 at 2.88 Å)", "Br2": "1 Cu at 2.36 Å and 2 Ag at 2.60 and 2.82 Å", "Br3": "2 Cu at 2.38 and 2.40 Å (112° apart) and 1 Ag at 2.77 Å"}, "shortest_distances_of_other_pairs_Å": {"Cu–Cu": 3.97, "Ag–Ag": 3.98}, "lowest_mixture_of_other_formulas": [{"formula": "CuBr2", "space_group": "C2/m", "share_of_atoms": 0.6, "formation_energy_eV_per_atom": -0.451, "structure_is_from": "the Materials Project"}, {"formula": "AgBr", "space_group": "Fm-3m", "share_of_atoms": 0.4, "formation_energy_eV_per_atom": -0.436, "structure_is_from": "the Materials Project"}], "energy_above_that_mixture_meV_per_atom": 50}, "structure": {"cell": {"a": 12.742, "b": 12.008, "c": 6.776, "beta": 103.27}, "sites": [["Ag", "4e", 0, 0.0868, 0.25], ["Ag", "4e", 0, 0.7375, 0.25], ["Cu", "8f", 0.1768, 0.414, 0.2943], ["Br", "8f", 0.1252, 0.0869, 0.6284], ["Br", "8f", 0.1264, 0.2478, 0.1103], ["Br", "8f", 0.1322, 0.4146, 0.6191]], "relaxed_in": "r²SCAN+U+rVV10 (U = 3 eV on Cu)", "before_relaxation": {"source": "a calculated one from the Alexandria database", "space_group": "C2/c", "cell": {"a": 13.144, "b": 12.412, "c": 6.908, "beta": 103.89}, "sites": [["Ag", "4e", 0, 0.0915, 0.25], ["Ag", "4e", 0, 0.7266, 0.25], ["Cu", "8f", 0.1874, 0.415, 0.2986], ["Br", "8f", 0.1205, 0.0886, 0.6278], ["Br", "8f", 0.1234, 0.256, 0.1134], ["Br", "8f", 0.1376, 0.4207, 0.614]]}}, "notes_on_the_results": {"notes": ["Through its 6 Br, Ag1 shares edges with 5 Ag, and corners with 6 Cu. Through its 6 Br, Ag2 shares edges with 3 Ag, and corners with 8 Cu. Through its 4 Br, Cu shares corners with 7 Ag and 2 Cu (Cu–Br–Cu 112°).", "No lower state came from starting with parallel or opposed spins.", "Occupations of the d shells' natural orbitals, out of 1 for each spin, with U = 3 eV on Cu: Cu, 1.00, 0.99, 0.97 × 2, 0.96 in both spins.", "The crystal comes out as a metal with its U, which suits insulators: a U favours moments, and an order of charges or orbitals that would open a gap can be missed."]}, "run_times": {"relaxation_and_ground_state": ["The learned potential PET-MAD, first guess at the structure, which DFT may not use (20 atoms): 14 s on 4 vCPUs (AMD EPYC).", "r²SCAN+U+rVV10 single point, 18 runs: from 11 s (20 atoms, 60 k-points, spin-polarised, light settings) to 62 s (40 atoms, 32 k-points, spin-polarised, light settings) on 16 vCPUs, summing to 8.1 min.", "r²SCAN+U+rVV10 relaxation, 2 runs (20 atoms, 75 k-points, spin-polarised, 7 steps): 87 s to 1.8 min each on 16 vCPUs (Intel Xeon).", "r²SCAN+U+rVV10 single point with band energies (20 atoms, 196 k-points, bands at 162 k-points): 57 s on 16 vCPUs (Intel Xeon).", "Together these used 3.3 vCPU-hours."]}}